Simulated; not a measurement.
{"formula": "Cd3Zn3(BO3)4", "space_group": "R3", "property": "refractive index and optical absorption", "method": {"name": "r²SCAN by independent particles, moved to HSE06's gap, without excitons, local fields, phonons or spin–orbit coupling", "program": "dft", "known_error": "In our tests on 54 crystals with direct gaps over 1.2 eV, it missed the refractive index measured below the gap by 3% on average, while Abbe numbers were about a quarter too high, and absorption near the edge was often only half the measured."}, "notes": ["Local fields, which are strong in a molecule or a molecular ion, would lower the index most along its bonds, and can halve the birefringence.", "The onsets share the error of HSE06's gap. In our tests on 31 oxides and halides of Zn, Cd, Ga, In, Ge, Sn or Sb, HSE06's gap was nearly always narrower than the measured one, by 0.55 eV on average.", "The remaining notes are on the crystal's structure and ground state.", "The gap in r²SCAN is typically 20 to 30% too narrow, by our tests."], "structure": {"cell": {"a": 8.395, "c": 12.391}, "sites": [["Cd", "9b", 0.014, 0.3237, 0], ["Zn", "9b", 0.0019, 0.6917, 0.5051], ["B", "3a", 0, 0, 0.1388], ["B", "3a", 0, 0, 0.3877], ["B", "3a", 0, 0, 0.6214], ["B", "3a", 0, 0, 0.873], ["O", "9b", 0.0603, 0.8748, 0.6215], ["O", "9b", 0.0558, 0.8713, 0.3853], ["O", "9b", 0.0781, 0.1889, 0.1385], ["O", "9b", 0.0911, 0.9018, 0.8737]], "relaxed_in": "r²SCAN", "starting_structure": "a calculated one from the Materials Project"}, "values": {"refractive_index_at_long_wavelengths": 1.76, "electronic_permittivity": 3.11, "refractive_index_at_589_nm": 1.79, "refractive_index_at_589_nm_by_polarisation": {"across c": 1.82, "along c": 1.72}, "birefringence_at_long_wavelengths": 0.095, "birefringence_at_589_nm": 0.102, "abbe_number": 45, "onset_of_direct_absorption_at_1_per_μm_eV": 4.55, "onset_above_band_gap_eV": 0.7, "onset_of_direct_absorption_at_10_per_μm_eV": 5.88, "direct_absorption_at_589_nm_per_μm": 0, "efficiency_of_an_ideal_solar_cell_0.5_μm_thick_by_direct_absorption_percent": 0.0}, "ground_state": {"method": "r²SCAN", "program": "dft", "energy_above_hull_meV_per_atom": 28, "magnetic_order": "none"}, "notes_on_the_results": {"notes": ["Every transition is moved up by 1.23 eV, which makes the least direct gap 3.85 eV, as in HSE06. That is also its band gap.", "The transition across r²SCAN's least direct gap, at Γ, is forbidden or nearly so: its Kane energy 2|p|²/m is under 0.01 eV. The first transition at that point whose mean Kane energy is 1 eV or more lies 0.92 eV higher.", "Direct absorption that is under 1 per μm, but can still matter in a thick piece, begins at the least direct gap of 3.85 eV.", "Some polarisation reaches 1 per μm at 4.51 eV, and at 5.14 eV all of them do, a spread of 0.63 eV. By axis, it is first reached at 4.51 eV across c and 5.14 eV along c.", "Up to 11 eV, the mean ε₂, smoothed by 0.1 eV, has a peak of 3.0 at 9.9 eV."]}, "run_times": {"this_property": ["HSE06 single point with band energies (22 atoms, 50 k-points, bands at 2 k-points): 67 s on 16 vCPUs (Intel Xeon).", "r²SCAN single point with independent-particle optics (22 atoms, 81 k-points, 149 bands, k·p interpolation between the k-points): 93 s on 4 vCPUs (Intel Xeon).", "r²SCAN single point with independent-particle optics (22 atoms, 81 k-points, 1 k-point for the optics, 33 empty bands): 38 s on 4 vCPUs (Intel Xeon).", "Together these used 27 vCPU-minutes."]}}